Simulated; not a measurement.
{"formula": "Tl2PbCu2Br6", "space_group": "C2/m", "property": "relaxed structure and formation energy", "method": {"name": "r²SCAN+rVV10", "program": "dft"}, "notes": ["A learned potential took the relaxation's first steps, and DFT finished it. No distortion of lower symmetry was looked for, except any that an order of spins or orbitals brings, so the crystal may be unstable against one.", "The values with spin–orbit coupling rest on a further run, with no atom moved. All the others leave it out. In our tests on four compounds of Pb, formation energies lay 0.12 eV per atom below measured enthalpies on average without the coupling, and 0.03 below with it.", "The hull is built from a list of measured and predicted phases of these elements, in the same method. Most of those were relaxed by a learned potential and then loosely by DFT, which in a few left the potential's cell as it was.", "In our tests the cohesive energies of 22 transition metals missed by 0.4 eV per atom on average, and a compound carries its elements' errors in proportion.", "Without spin–orbit coupling, which lowers free atoms of Tl, Pb, Bi and Po, the cohesive energy is too high.", "A label such as Br1 counts that element's sites, in the structure's order.", "The formation energy is relative to hcp Tl, fcc Pb, fcc Cu and solid Br₂.", "Our list of phases has no other structure of this formula, so none was compared.", "r²SCAN binds monovalent Cu in halides too weakly against divalent Cu and the metal, by 0.3 to 0.5 eV for each Cu atom in our tests against measurement. So it makes the real CuCl, CuBr and CuI unstable, and halides with less Cu too stable.", "r²SCAN+rVV10 puts Cu's and Ag's filled d levels too high, so such a compound's gap is typically 1 to 2 eV too narrow, and can close.", "With spin–orbit coupling a gap in r²SCAN+rVV10 is usually too narrow, so it needn't be nearer the real one than the gap without."], "values": {"formation_energy_eV_per_atom": -0.694, "energy_above_hull_meV_per_atom": 81, "cohesive_energy_eV_per_atom": 2.96, "band_gap_eV": 1.88, "gap_is_direct": false, "least_direct_gap_eV": 1.9, "density_g_per_cm3": 5.83, "volume_Å3_per_atom": 31.67, "magnetic_order": "none", "formation_energy_with_spin_orbit_eV_per_atom": -0.636, "band_gap_with_spin_orbit_eV": 1.64, "least_direct_gap_with_spin_orbit_eV": 1.66, "dimensions_of_bonding": 3, "is_polar": false, "nearest_neighbours_Å": {"Cu–Br": 2.34, "Pb–Br": 2.98, "Tl–Br": 3.3}, "neighbours": {"Tl": "5 Br (1 at 3.30, 2 at 3.31 and 2 at 3.38 Å) [distorted TlBr₅ square pyramid; 2 more Br at 4.01 Å]", "Pb": "6 Br (2 at 2.98 and 4 at 3.00 Å) [PbBr₆ octahedron, angles 81 to 99°]", "Cu": "3 Br (1 at 2.34 and 2 at 2.36 Å) and 1 Cu at 2.58 Å [CuBr₃, with angles of 107 and 123°]", "Br1": "1 Cu at 2.34 Å, 1 Pb at 2.98 Å and 1 Tl at 3.30 Å", "Br2": "1 Cu at 2.36 Å, 1 Pb at 3.00 Å and 2 Tl at 3.31 and 3.38 Å"}, "lowest_mixture_of_other_formulas": [{"formula": "Tl2CuBr3", "space_group": "Pnnm", "share_of_atoms": 0.409, "formation_energy_eV_per_atom": -0.763, "structure_is_by_analogy": true}, {"formula": "TlPb2Br5", "space_group": "P2_1/c", "share_of_atoms": 0.364, "formation_energy_eV_per_atom": -1.051, "structure_is_from": "the Materials Project"}, {"formula": "Cu3Br4", "space_group": "P-43m", "share_of_atoms": 0.199, "formation_energy_eV_per_atom": -0.405, "structure_is_from": "OQMD"}, {"formula": "Cu", "share_of_atoms": 0.028}], "energy_above_that_mixture_meV_per_atom": 81}, "structure": {"cell": {"a": 13.443, "b": 7.719, "c": 7.844, "beta": 121.12}, "sites": [["Tl", "4i", 0.2406, 0, 0.7124], ["Pb", "2a", 0, 0, 0], ["Cu", "4i", 0.4565, 0, 0.3099], ["Br", "4i", 0.2532, 0, 0.1443], ["Br", "8j", 0.0668, 0.2532, 0.3323]], "relaxed_in": "r²SCAN+rVV10", "before_relaxation": {"source": "a calculated one from the Alexandria database", "space_group": "C2/m", "cell": {"a": 13.566, "b": 7.966, "c": 8.063, "beta": 120.54}, "sites": [["Tl", "4i", 0.2352, 0, 0.7002], ["Pb", "2a", 0, 0, 0], ["Cu", "4i", 0.4575, 0, 0.3063], ["Br", "4i", 0.2537, 0, 0.1303], ["Br", "8j", 0.065, 0.2552, 0.3236]]}}, "notes_on_the_results": {"notes": ["Through its 5 Br, Tl shares edges with 2 Tl, 1 Pb and 1 Cu, and corners with 3 Pb and 3 Cu. Through its 6 Br, Pb shares edges with 2 Tl, and corners with 6 Tl and 6 Cu. Through its 3 Br, Cu shares an edge with 1 Tl, and corners with 3 Tl and 3 Pb.", "No moments survive from a start with parallel spins.", "The band gap is indirect, from Γ to the zone-boundary point k = (0, 0, 0.5). The least direct gap lies at the zone-boundary point k = (0, 0, 0.5). Here k is in the reciprocal axes of the conventional cell."], "on_the_method": {"known_error": "On compounds with a large volume per atom in our tests, it missed measured formation enthalpies by 0.06 eV per atom and volumes by 1.7% on average. Its competing phases and elements may have used any of our builds. Put on one zero, their energies agreed within 0.13 meV per atom in nine of ten, but about one magnetic run in fifty ended in another state."}}, "run_times": {"relaxation_and_ground_state": ["The learned potential PET-MAD, first guess at the structure, which DFT may not use (11 atoms): 16 s on 4 vCPUs (Intel Xeon).", "r²SCAN+rVV10 single point, 2 runs (11 atoms, 3×3×3 k-mesh): 16 s and 28 s (spin-polarised) on 4 vCPUs (Intel Xeon).", "r²SCAN+rVV10 relaxation, 2 runs (11 atoms): 10 s (3×3×3 k-mesh, 7 steps) and 13 s (120 k-points, 2 steps) on 16 vCPUs (Intel Xeon).", "r²SCAN+rVV10 single point with band energies (11 atoms, 3×3×3 k-mesh, bands at 81 k-points): 5 s on 16 vCPUs (AMD EPYC).", "r²SCAN+rVV10 single point with band energies (11 atoms, 3×3×3 k-mesh, bands at 17 k-points): 16 s on 4 vCPUs (Intel Xeon).", "r²SCAN+rVV10+SOC single point with band energies, 2 runs (11 atoms, 3×3×3 k-mesh): 6 s (with a search for the band edges over many further k-points) and 11 s (bands at 10 k-points) on 16 vCPUs.", "Together these used 17 vCPU-minutes."]}}